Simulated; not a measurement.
{"property": "how strain changes a point defect's energies", "host": "θ-phase CuAl2", "formula": "CuAl2", "defect": "Pd on a site of Cu", "symbol": "Pd_Cu", "method": "Plane-wave PAW DFT, in a supercell of 96 sites with 6×6×6 k-points, Methfessel–Paxton smearing of 0.2 eV and the defect's own symmetry, at 0 K and without vibrations, dispersion or spin–orbit coupling. It started on that site and was rattled and relaxed, and no other site was searched. PBEsol relaxed the atoms to 0.005 eV/Å without strain, and to 0.01 at each strain of the series. r²SCAN and RPBE each moved the atoms again, without strain. Each method has its own lattice and elastic constants, and its cutoff's middle is 390 eV in PBEsol, 450 eV in r²SCAN and 390 eV in RPBE. Each relaxed cell was searched for lower electronic states of that symmetry. A strained one starts from the unstrained structure and magnetic order, so another form may come lower under strain. Dipoles come from the stress less the perfect supercell's, averaged over the defect's own symmetry.", "known_error": "On about 4×4×4 k-points the main method (PBEsol, or RPBE in Fe, Co and Ni) missed 63 measured volumes of solutes and vacancies in elemental metals by just over 25% of their mean size on average, with every clear sign right, which narrowly fails a mark that was set beforehand. It was worst in iron and for both vacancies that were checked, whose contractions came out about twice the measured ones. No compound was checked. The series' departures from straight lines depend on the k-mesh, and are unsure.", "definitions": "Strain and stress are positive in tension. The conventional cell's a lies along x and its b in the plane of x and y, and tensors are listed as xx, yy, zz, yz, xz and xy. The elastic dipole is minus the formation energy's slope in the strain, with the atoms' chemical potentials fixed. The relaxation volume is that energy's slope in the pressure, where 1 Å³ is 6.24 meV/GPa. It's the crystal's change of volume at a fixed number of sites. An atom's listed neighbours are only its nearest, and may leave out bonds that are over about a tenth longer. Under biaxial strain the crystal is a film on the named plane with a free face, and under uniaxial stress a bar along the named direction with free sides, both by linear elasticity.", "notes": ["In this host the slopes under biaxial strain or uniaxial stress may depend on the k-mesh. In three of eight repeats on a finer k-mesh in non-cubic metals, a single defect's slope under biaxial strain or uniaxial stress moved by 12 to 17%, while its volume held."], "host_crystal": {"space_group": "I4/mcm", "a_b_c_Å": {"PBEsol": [5.999, 5.999, 4.818], "r²SCAN": [6.001, 6.001, 4.8], "RPBE": [6.107, 6.107, 4.913]}, "volume_per_atom_Å3": {"PBEsol": 14.45, "r²SCAN": 14.4, "RPBE": 15.27}, "bulk_modulus_GPa": {"PBEsol": 109, "r²SCAN": 114, "RPBE": 94}, "elastic_constants_in_PBEsol_GPa": {"C11": 186, "C12": 78, "C13": 65, "C33": 194, "C44": 33, "C66": 54}}, "structure_in_PBEsol": {"point_group_within_0.04_Å": "422", "in_words": "One Pd has 2 Cu at 2.48 Å and 8 Al at 2.58 Å, and lies on a site of Cu, which in the perfect crystal has 10 neighbours at a mean 2.53 Å.", "nearest_atoms_Å": ["Pd 0.00 0.00 0.00", "Cu 0.00 0.00 2.48", "Cu 0.00 0.00 -2.48", "Al 2.06 -0.96 1.22", "Al 2.06 0.96 -1.22", "Al 0.96 2.06 1.22", "Al -2.06 0.96 1.22", "Al -0.96 -2.06 1.22", "Al 0.96 -2.06 -1.22", "Al -0.96 2.06 -1.22", "Al -2.06 -0.96 -1.22"]}, "Bader_charges_and_volumes_in_PBEsol": "Pd -2.79 e and 25.9 Å³; the perfect host's Al +0.90 e and 11.9 Å³; the perfect host's Cu -1.81 e and 19.5 Å³", "elastic_dipole_eV": {"PBEsol": [2.7, 2.7, 4.0, 0.0, 0.0, 0.0], "r²SCAN": [3.1, 3.1, 4.3, 0.0, 0.0, 0.0], "RPBE": [2.3, 2.3, 3.5, 0.0, 0.0, 0.0]}, "relaxation_volume_Å3": {"PBEsol": 4.6, "r²SCAN": 4.9, "RPBE": 4.6}, "slopes_of_the_formation_energy": {"meV_per_%_of_biaxial_strain": {"(0 0 1)": {"PBEsol": -27, "r²SCAN": -31, "RPBE": -23}}, "meV_per_%_of_strain_under_uniaxial_stress": {"[1 0 0]": {"PBEsol": -9, "r²SCAN": -10, "RPBE": -7}}}, "agreement_of_the_methods": "Each of the defect's volumes and slopes has 3 methods. Of the 3 that aren't close to zero, they agree on every sign, and their range is a median 26% of the largest size.", "series_in_PBEsol": {"hydrostatic_pressure": {"volume_change_%": [-1.5, 0.0, 1.5], "pressure_GPa": [1.69, 0.0, -1.58], "defect": {"change_in_formation_energy_meV": [49, 0, -45], "mean_distance_from_Pd_to_its_2_nearest_Cu_Å": [2.469, 2.482, 2.495]}}, "biaxial_strain_on_(0 0 1)": {"strain_%": [-2.0, -1.0, 0.0, 1.0, 2.0], "stress_GPa": [-4.53, -2.26, 0.0, 2.13, 4.16], "volume_change_per_unit_strain": 1.33, "defect": {"change_in_formation_energy_meV": [59, 28, 0, -25, -47], "mean_distance_from_Pd_to_its_2_nearest_Cu_Å": [2.509, 2.495, 2.482, 2.468, 2.452]}}, "uniaxial_stress_along_[1 0 0]": {"strain_%": [-1.0, 0.0, 1.0], "stress_GPa": [-1.43, 0.0, 1.45], "volume_change_per_unit_strain": 0.44, "defect": {"change_in_formation_energy_meV": [9, 0, -9], "mean_distance_from_Pd_to_its_2_nearest_Cu_Å": [2.487, 2.482, 2.478]}}}, "run_times": ["PBEsol relaxation, in the DFT code (96 atoms): 32 s on 32 vCPUs (Intel Xeon).", "PBEsol relaxation and search for lower states of the perfect supercell, in the DFT code (96 atoms): 37 s on 32 vCPUs (AMD EPYC).", "PBEsol relaxation and search for lower states, in the DFT code (96 atoms): 138 s on 32 vCPUs (Intel Xeon).", "PBEsol relaxations and searches for lower states under strain of the perfect supercell, in the DFT code, 3 runs (96 atoms): 70 to 139 s each on 32 vCPUs (AMD EPYC).", "PBEsol relaxations and searches for lower states under strain, in the DFT code, 3 runs (96 atoms): 267 to 718 s each on 32 vCPUs (AMD EPYC, AMD EPYC 9755, Intel Xeon).", "r²SCAN relaxation and search for lower states of the perfect supercell, in the DFT code (96 atoms): 51 s on 32 vCPUs (AMD EPYC).", "r²SCAN relaxation and search for lower states, in the DFT code (96 atoms): 323 s on 32 vCPUs (AMD EPYC 9755).", "RPBE relaxation and search for lower states of the perfect supercell, in the DFT code (96 atoms): 33 s on 32 vCPUs (AMD EPYC).", "RPBE relaxation and search for lower states, in the DFT code (96 atoms): 252 s on 32 vCPUs (AMD EPYC 9755)."]}